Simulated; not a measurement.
{"formula": "LiCuPu2O2Se2", "space_group": "P-4m2", "property": "electric field gradients and quadrupole couplings", "method": {"name": "r²SCAN", "program": "dft", "known_error": "In our tests on 74 crystals, none a known magnet or with a U, 83 quadrupole couplings lay typically 10% from the measured ones, but small ones can be far off, and in four salts with nearly degenerate d orbitals Fe's Mössbauer splittings were mostly 1.6 to 3 times too large."}, "notes": ["The gradients are for atoms at rest. Vzz is the tensor's principal value of largest size. A coupling is the size of eQVzz/h, for the isotope's tabulated quadrupole moment Q (Stone, IAEA, INDC(NDS)-0833, 2021). A site's number counts its element's sites in the structure's order.", "Spin–orbit coupling is left out, which can move the gradients at and beside Pu. In our tests it moved some heavy elements' by next to nothing, and Bi's in Bi₂Se₃ by over half.", "The remaining notes are on the crystal's structure and ground state.", "A partly filled 5f shell has several states in r²SCAN, and a calculation can end in one that is up to 0.1 eV per atom above the lowest, with another gap and another ranking of the magnetic orders.", "r²SCAN puts the filled 5f levels of plutonium too high and the empty ones too low, so the real gap may be much wider than r²SCAN's.", "r²SCAN can choose the wrong magnetic order, or give one to a crystal that really has none."], "caution": "Some of these results are doubtful; see the notes after them.", "structure": {"cell": {"a": 3.967, "c": 8.818}, "sites": [["Li", "1a", 0, 0, 0], ["Cu", "1b", 0.5, 0.5, 0], ["Pu", "2g", 0, 0.5, 0.3612], ["O", "1c", 0.5, 0.5, 0.5], ["O", "1d", 0, 0, 0.5], ["Se", "2g", 0, 0.5, 0.8282]], "relaxed_in": "r²SCAN", "starting_structure": "a calculated one from the Open Quantum Materials Database"}, "values": {"sites": {"Li": {"Vzz_1e21_V_per_m2": 0.0}, "Cu": {"Vzz_1e21_V_per_m2": -0.3, "asymmetry": 0.0, "Vzz_axis": "along c", "isotope": "63Cu", "quadrupole_coupling_size_MHz": 1.6, "highest_NQR_line_MHz": 0.799}, "Pu": {"Vzz_1e21_V_per_m2": null}, "O1": {"Vzz_1e21_V_per_m2": -0.5, "asymmetry": 0.0, "isotope": "17O", "quadrupole_coupling_size_MHz": 0.309, "highest_NQR_line_MHz": 0.093}, "O2": {"Vzz_1e21_V_per_m2": -0.79, "asymmetry": 0.85, "isotope": "17O", "quadrupole_coupling_size_MHz": 0.49, "highest_NQR_line_MHz": 0.133}, "Se": {"Vzz_1e21_V_per_m2": 7.21, "asymmetry": 0.9}}}, "ground_state": {"method": "r²SCAN", "program": "dft", "energy_above_hull_meV_per_atom": 10, "magnetic_order": "ferromagnetic", "kind_of_order_is_decided_in_this_method": false}, "notes_on_the_results": {"notes": ["In 10²¹ V/m², Vzz comes out as −11.5 (asymmetry 0.69) at Pu. That isn't given as a value, since the f shell may be partly filled, and this calculation can't be relied on for which of its orbitals are filled.", "By Löwdin's projections, Cu's d orbitals hold 9.84 electrons, and dxy + dx²−y² − (dxz + dyz)/2 − dz² is +0.01, with z along the axis of Vzz. These counts move charge from anions to cations, so they compare only between sites with like neighbours, and to about 0.03 electron. A positive imbalance makes Vzz more positive, but uneven p orbitals, which aren't counted, often outweigh it.", "At Li, Vzz is under 0.005 in size, and is counted as zero.", "The gradients are those of the magnetic state, whose order, uneven filling of the orbitals or slight distortion can give a site a gradient or an asymmetry that the structure's symmetry forbids. Where it makes a site's atoms differ, the largest is given. Vzz runs from −0.50 to −0.11 at O1. An NQR line leaves out the hyperfine field of that order, which would split it.", "Where the asymmetry is near 1, Vzz's sign and axis say little.", "The remaining notes are on the crystal's structure and ground state.", "The ground state's moments on plutonium are the spins alone, without the orbital moments that spin–orbit coupling brings. The real moments on plutonium, and their order, may be quite different, or they may vanish.", "The magnetic order is undecided, since an order that lay near or below parallel spins in rougher runs has no final run on this structure.", "A distortion to a lower symmetry shifts atoms by up to 0.01 Å, which is averaged out in the structure that is given.", "The ground state's band edges weren't searched for again with spin–orbit coupling, so its gap with that may be too wide."]}, "run_times": {"this_property": ["r²SCAN single point with electric field gradients (32 atoms, 5×5×5 k-mesh, spin-polarised): 8.1 min on 16 vCPUs (Intel Xeon).", "r²SCAN single point (32 atoms, 5×5×5 k-mesh, spin-polarised): 10 min on 16 vCPUs (Intel Xeon).", "Together these used 4.9 vCPU-hours."]}}